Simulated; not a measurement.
{"material": "amorphous SiO₂/largely crystalline HfO₂ with an oxide layer of 75% Pr and 25% Zr", "family": "dipole layers between amorphous silica and largely crystalline hafnia", "design": {"dopant": "Zr", "codopant": "Pr", "share": 75}, "added_cations_1e14_per_cm2": {"Pr": 5.44, "Zr": 1.81}, "method": "Learned potentials made this structure. NEP89 quenched the two films, and PET-MAD relaxed them, and then, with every mass set to 25 u, melted the middle of the stack at 5000 K, held it at 3200 K for 4.5 ps, cooled it to 1400 K in 9 ps and then to 100 K, and relaxed it. r²SCAN in our DFT code at 500 eV (PAW, Γ point, dipole correction) then relaxed it for up to 12 steps, towards 0.12 eV/Å. Atoms tagged 0 stayed where the potentials put them, and those tagged 2 moved as one body. The undoped stacks' and crystalline oxides' values were calculated beforehand in our DFT code, with the same PAW files. A threshold shift is the vacuum step of a blank, which is the same stack with a layer of HfO₂, less this stack's. The learned potential is poor for open 4f shells, so it melted La in place of Pr, and only the DFT relaxation tells the two apart. There Pr is trivalent, with its 4f electrons held in the core, so their levels are left out of the gap.", "check_against_measurements": "This method missed its check: for six elements, differences between mean shifts were 0.32 V off, where 0.25 was allowed and predicting no change gives 0.44. That supports a large change's direction, and not its size. The other quantities are unchecked. No measured shift was compared for Pr. No measured shift was compared for Zr.", "limits": "There is no silicon channel, gate metal or fixed charge, and the layer was put at the interface by hand. The potentials have no explicit long-range electrostatics. PET-MAD's energies favour large dipoles more than r²SCAN's do, so it probably exaggerates differences between layers. The slab's free faces can set its gap. The melt's height is fixed by an assumed volume for each oxide, which the added thickness mostly repeats.", "note": "This is one small glass. Its step scatters from glass to glass by 0.6 to 1.2 V, depending on the layer, so only the mean of many is a prediction. A state's shares are as our DFT code divides it among the atoms, and another division would give other shares.", "caution": "Some of these results are doubtful; see the notes after them.", "zero_of_the_shifts": "The blank only adds HfO₂ to HfO₂, which should shift nothing, yet its vacuum step lies 0.26 ± 0.05 V from that of the stack with no layer, for an unknown cause. So the zero of these shifts is unsure by about that much, and those from the blank were mostly more negative than the measured ones.", "threshold_shift_of_all_cells_V": {"mean": -0.411, "standard_error": 0.062, "cells": 128, "mean_from_the_stack_with_no_layer": -0.146}, "r2SCAN": {"vacuum_step_hafnia_less_silica_eV": 0.711, "slab_gap_eV": 3.584, "highest_filled_state_shares": {"O": 0.96, "Si": 0.0, "Hf": 0.03, "Pr": 0.0, "Zr": 0.01}, "lowest_empty_state_shares": {"O": 0.67, "Si": 0.32, "Hf": 0.01, "Pr": 0.01, "Zr": 0.0}, "threshold_shift_V": -1.165, "largest_force_left_eV_per_angstrom": 0.071, "dopants": {"Pr": {"effective_coordination_number": 6.11, "oxygen_bond_angstrom": 2.443, "share_of_its_oxygens_on_Si": 0.34, "share_of_its_oxygens_on_Hf": 0.69}, "Zr": {"effective_coordination_number": 4.42, "oxygen_bond_angstrom": 2.028, "share_of_its_oxygens_on_Si": 0.2, "share_of_its_oxygens_on_Hf": 0.6}}, "Si_O_Si_bridges": 42, "oxygens_on_one_Si": 11, "O_O_bonds": 0}, "structure_from_the_learned_potentials": {"cell_angstrom": [10.5, 10.5, 30.0], "elements": "O O Si Si Si O O O Si O O Si O O Si O Si O Si Si O O O O O Si O Si O O O O Si O Si Si O O Si O O O O Si O O O O O O Si O O Si O O O O O O Si O Si O Si Si O O O Si Si O O O O O O O Hf O O Hf O Hf O Hf Hf O Hf O Hf Hf O O Hf O O O Hf O O O O O O Hf O O Hf O O Hf O O Hf O Hf O Hf O Hf Hf Hf O Hf O Hf O O O Hf O O O O O O O O O Hf O O Hf Pr O Pr Pr O Pr O Zr O O O Pr O O Pr O O O Zr O O", "tags": "111000111001100110111010000111100000001000100111101011110011111010111000221111211121221112211211222122211221112111112111122122111212121122111112111111111111111111111", "positions_angstrom": [[5.706, 0.027, 11.381], [9.782, 0.516, 11.03], [2.536, 6.529, 11.43], [5.177, 0.056, 7.218], [10.236, 8.836, 7.604], [8.065, 0.122, 8.917], [3.035, 2.445, 14.229], [2.03, 10.266, 10.902], [6.674, 3.272, 11.096], [1.141, 4.42, 7.997], [4.697, 5.555, 6.037], [2.183, 1.074, 14.256], [9.557, 2.72, 12.372], [2.021, 5.082, 5.632], [1.091, 3.98, 6.431], [0.542, 9.178, 13.134], [6.872, 9.676, 12.117], [6.965, 6.523, 7.18], [9.031, 9.976, 10.053], [4.673, 4.91, 9.792], [1.625, 6.412, 10.06], [5.476, 10.496, 8.781], [8.36, 6.681, 9.636], [4.266, 1.364, 6.818], [8.49, 2.088, 7.188], [3.159, 6.142, 6.163], [2.283, 10.496, 5.847], [5.367, 0.908, 10.098], [2.852, 10.217, 13.543], [1.224, 2.195, 10.608], [6.663, 6.294, 11.443], [9.384, 10.019, 6.808], [2.674, 8.983, 6.361], [4.204, 9.258, 6.938], [2.622, 1.268, 6.831], [8.585, 3.684, 6.844], [8.774, 4.814, 8.024], [2.877, 6.382, 7.75], [2.321, 1.127, 10.017], [6.706, 0.15, 6.611], [2.934, 7.616, 5.479], [1.292, 8.655, 7.192], [2.226, 5.487, 12.559], [8.154, 0.487, 7.339], [1.854, 2.555, 6.252], [7.996, 9.172, 11.028], [3.172, 4.477, 9.499], [7.908, 5.896, 14.684], [5.268, 4.113, 11.009], [9.471, 7.399, 7.411], [9.078, 6.545, 13.732], [7.084, 4.106, 6.253], [9.136, 5.968, 12.18], [0.118, 1.703, 11.737], [6.465, 2.1, 10.004], [4.886, 6.246, 13.543], [10.009, 3.853, 5.998], [5.543, 4.683, 8.401], [4.237, 6.446, 10.869], [2.605, 8.03, 12.084], [8.103, 5.79, 10.962], [8.521, 8.062, 13.733], [1.907, 9.526, 12.356], [2.164, 1.002, 8.39], [5.406, 6.889, 12.195], [2.068, 5.464, 8.813], [0.369, 8.632, 15.96], [3.871, 1.534, 10.267], [7.888, 4.226, 10.6], [8.352, 6.4, 8.043], [6.032, 5.204, 6.927], [10.206, 9.215, 9.184], [9.495, 3.224, 22.876], [1.989, 10.084, 22.258], [9.638, 1.389, 20.776], [4.147, 3.689, 17.125], [1.41, 0.23, 18.676], [6.539, 6.285, 19.275], [3.431, 8.484, 22.706], [4.829, 9.708, 19.858], [7.18, 1.074, 18.729], [2.266, 4.612, 17.347], [10.073, 8.568, 24.521], [5.9, 3.666, 21.565], [2.019, 1.489, 24.183], [3.2, 1.448, 22.52], [0.381, 9.002, 17.946], [5.098, 5.532, 21.702], [7.791, 4.326, 16.024], [4.249, 3.266, 22.672], [8.806, 1.305, 22.672], [0.738, 0.023, 20.651], [2.563, 4.917, 20.621], [6.93, 4.64, 23.417], [5.978, 0.004, 21.514], [2.038, 2.906, 18.545], [9.886, 6.918, 22.635], [7.332, 7.631, 24.448], [6.057, 6.504, 23.496], [7.884, 9.33, 16.109], [10.0, 10.059, 22.381], [1.624, 3.44, 22.383], [2.1, 8.536, 24.336], [7.166, 1.846, 21.56], [1.04, 1.401, 13.067], [0.746, 6.81, 24.096], [1.843, 6.7, 22.398], [2.015, 1.618, 20.811], [7.731, 9.686, 18.153], [5.618, 3.514, 19.548], [2.012, 4.915, 24.406], [8.145, 2.09, 13.867], [7.834, 4.199, 20.856], [2.591, 5.325, 15.474], [0.595, 1.735, 17.388], [6.067, 8.453, 17.853], [8.839, 5.128, 22.637], [4.782, 1.578, 21.069], [1.068, 3.59, 20.343], [7.862, 4.146, 18.024], [2.072, 6.823, 19.855], [3.143, 5.061, 22.697], [0.631, 3.272, 24.077], [2.227, 8.086, 18.078], [8.502, 8.427, 23.043], [10.015, 1.307, 24.364], [5.384, 5.012, 18.218], [9.398, 0.984, 14.936], [0.692, 8.514, 20.076], [7.499, 10.221, 23.04], [5.746, 7.778, 20.321], [10.036, 5.098, 24.417], [4.129, 0.261, 17.16], [5.516, 8.276, 22.259], [7.566, 6.843, 21.919], [3.604, 7.731, 20.755], [4.061, 6.651, 23.758], [4.427, 10.408, 22.944], [0.877, 3.478, 16.35], [10.217, 4.944, 20.971], [8.177, 2.575, 19.556], [9.1, 8.139, 18.367], [9.17, 3.606, 14.813], [0.807, 10.157, 23.97], [4.62, 4.029, 14.7], [7.274, 9.181, 20.335], [6.339, 7.736, 15.344], [2.152, 7.491, 14.751], [4.107, 8.168, 15.844], [0.837, 4.02, 14.046], [10.038, 2.864, 18.826], [4.084, 8.967, 17.706], [7.545, 0.051, 13.296], [5.895, 8.401, 12.614], [3.667, 5.996, 18.471], [4.117, 1.697, 18.845], [1.529, 0.84, 15.712], [0.919, 5.583, 18.598], [8.88, 6.017, 19.411], [6.042, 5.46, 16.335], [0.034, 6.256, 14.335], [6.696, 2.838, 12.616], [9.478, 9.562, 14.767], [9.641, 0.18, 17.712], [6.733, 2.869, 15.273]]}, "structure_after_r2SCAN": {"cell_angstrom": [10.5, 10.5, 30.0], "elements": "O O Si Si Si O O O Si O O Si O O Si O Si O Si Si O O O O O Si O Si O O O O Si O Si Si O O Si O O O O Si O O O O O O Si O O Si O O O O O O Si O Si O Si Si O O O Si Si O O O O O O O Hf O O Hf O Hf O Hf Hf O Hf O Hf Hf O O Hf O O O Hf O O O O O O Hf O O Hf O O Hf O O Hf O Hf O Hf O Hf Hf Hf O Hf O Hf O O O Hf O O O O O O O O O Hf O O Hf Pr O Pr Pr O Pr O Zr O O O Pr O O Pr O O O Zr O O", "tags": "111000111001100110111010000111100000001000100111101011110011111010111000221111211121221112211211222122211221112111112111122122111212121122111112111111111111111111111", "positions_angstrom": [[5.695, -0.042, 11.372], [9.808, 0.441, 11.036], [2.644, 6.491, 11.348], [5.177, 0.056, 7.218], [10.236, 8.836, 7.604], [8.065, 0.122, 8.917], [3.183, 2.372, 14.007], [2.116, 10.178, 10.77], [6.729, 3.234, 11.076], [1.141, 4.42, 7.997], [4.697, 5.555, 6.037], [2.371, 0.984, 14.072], [9.639, 2.675, 12.276], [2.021, 5.082, 5.632], [1.091, 3.98, 6.431], [0.732, 9.07, 12.996], [6.889, 9.617, 12.081], [6.965, 6.523, 7.18], [9.027, 9.949, 10.047], [4.686, 4.875, 9.796], [1.657, 6.439, 10.033], [5.476, 10.496, 8.781], [8.358, 6.674, 9.621], [4.266, 1.364, 6.818], [8.49, 2.088, 7.188], [3.159, 6.142, 6.163], [2.283, 10.496, 5.847], [5.389, 0.883, 10.115], [3.066, 10.188, 13.315], [1.261, 2.144, 10.554], [6.782, 6.184, 11.497], [9.384, 10.019, 6.808], [2.674, 8.983, 6.361], [4.204, 9.258, 6.938], [2.622, 1.268, 6.831], [8.585, 3.684, 6.844], [8.774, 4.814, 8.024], [2.877, 6.382, 7.75], [2.375, 1.095, 9.997], [6.706, 0.15, 6.611], [2.934, 7.616, 5.479], [1.292, 8.655, 7.192], [2.347, 5.437, 12.454], [8.154, 0.487, 7.339], [1.854, 2.555, 6.252], [7.977, 9.117, 10.96], [3.176, 4.469, 9.486], [8.072, 5.76, 14.467], [5.3, 4.038, 10.976], [9.471, 7.399, 7.411], [9.272, 6.432, 13.581], [7.084, 4.106, 6.253], [9.332, 5.861, 12.024], [0.18, 1.634, 11.684], [6.517, 2.038, 10.012], [4.95, 6.124, 13.462], [10.009, 3.853, 5.998], [5.543, 4.683, 8.401], [4.353, 6.382, 10.765], [2.829, 7.974, 11.983], [8.193, 5.71, 10.915], [8.743, 7.957, 13.563], [2.078, 9.444, 12.23], [2.164, 1.002, 8.39], [5.496, 6.804, 12.153], [2.068, 5.464, 8.813], [0.621, 8.428, 15.742], [3.908, 1.543, 10.257], [7.93, 4.165, 10.515], [8.352, 6.4, 8.043], [6.032, 5.204, 6.927], [10.206, 9.215, 9.184], [9.816, 2.934, 22.606], [2.31, 9.795, 21.987], [9.979, 1.123, 20.512], [4.402, 3.442, 16.894], [1.677, -0.054, 18.419], [6.821, 6.023, 19.009], [3.752, 8.195, 22.436], [5.085, 9.47, 19.605], [7.448, 0.811, 18.496], [2.504, 4.353, 17.13], [10.394, 8.278, 24.25], [6.223, 3.379, 21.316], [2.341, 1.2, 23.912], [3.522, 1.158, 22.249], [0.639, 8.71, 17.736], [5.41, 5.248, 21.419], [8.0, 4.214, 15.849], [4.57, 2.977, 22.402], [9.127, 1.016, 22.401], [1.06, -0.26, 20.399], [2.847, 4.617, 20.345], [7.251, 4.351, 23.146], [6.29, -0.269, 21.245], [2.304, 2.63, 18.3], [10.207, 6.628, 22.365], [7.653, 7.341, 24.177], [6.378, 6.215, 23.225], [8.098, 9.133, 15.909], [10.321, 9.77, 22.11], [1.945, 3.15, 22.112], [2.422, 8.246, 24.066], [7.503, 1.571, 21.281], [1.138, 1.322, 12.974], [1.067, 6.521, 23.826], [2.164, 6.41, 22.127], [2.365, 1.326, 20.53], [7.988, 9.421, 17.94], [5.941, 3.236, 19.288], [2.333, 4.626, 24.135], [8.291, 1.963, 13.795], [8.15, 3.931, 20.597], [2.802, 5.114, 15.277], [0.834, 1.476, 17.172], [6.301, 8.192, 17.62], [9.16, 4.838, 22.367], [5.121, 1.313, 20.822], [1.347, 3.284, 20.111], [8.169, 3.931, 17.805], [2.342, 6.536, 19.623], [3.464, 4.771, 22.426], [0.952, 2.983, 23.806], [2.481, 7.81, 17.827], [8.823, 8.138, 22.772], [10.336, 1.018, 24.094], [5.617, 4.767, 18.017], [9.573, 0.849, 14.816], [0.973, 8.233, 19.847], [7.82, 9.931, 22.77], [6.02, 7.498, 20.05], [10.357, 4.809, 24.147], [4.41, 0.044, 16.927], [5.837, 7.986, 21.988], [7.894, 6.56, 21.638], [3.901, 7.458, 20.475], [4.382, 6.362, 23.487], [4.748, 10.119, 22.674], [1.122, 3.232, 16.139], [10.544, 4.676, 20.723], [8.456, 2.307, 19.314], [9.351, 7.845, 18.123], [9.368, 3.467, 14.687], [1.128, 9.868, 23.7], [4.855, 3.866, 14.536], [7.541, 8.916, 20.055], [6.528, 7.557, 15.208], [2.386, 7.292, 14.587], [4.309, 7.995, 15.65], [1.038, 3.897, 13.916], [10.303, 2.62, 18.582], [4.314, 8.774, 17.523], [7.602, -0.018, 13.222], [5.964, 8.315, 12.582], [3.91, 5.725, 18.255], [4.383, 1.48, 18.625], [1.772, 0.626, 15.511], [1.158, 5.358, 18.333], [9.18, 5.712, 19.161], [6.233, 5.301, 16.144], [0.208, 6.105, 14.21], [6.779, 2.825, 12.601], [9.706, 9.413, 14.656], [9.899, -0.11, 17.492], [6.935, 2.723, 15.183]]}, "notes_on_the_results": {"known_limit": "Where our DFT code holds a lanthanide's 4f shell in the core, it uses pslibrary's PAW files with an added f projector. That projector was set by agreement with VASP, so a repeat in VASP isn't wholly independent. "}, "run_times": ["melt and quench of 2 cells with the learned potential PET-MAD, 64 runs (165 atoms): 2,134 to 5,197 s each on 4 vCPUs (AMD EPYC, Intel Xeon).", "r²SCAN relaxation in our DFT code, 128 runs (165 atoms): 143 to 984 s each on 16 vCPUs (AMD EPYC, Intel Xeon).", "HSE06 single point in our DFT code, 4 runs (165 atoms): 661 to 1,002 s each on 16 vCPUs (AMD EPYC, Intel Xeon)."]}